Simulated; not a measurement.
{"formula": "Ba2Mn2O5", "space_group": "Pbam", "property": "lattice thermal conductivity", "of": {"temperature_K": 600}, "method": {"name": "the phonons' Boltzmann equation with three-phonon, four-phonon and isotope scattering but none by spins, and wave-like tunnelling between branches, on forces from r²SCAN+U", "program": "The DFT code, phono3py 4.13 and FourPhonon 1.3, with our own scripts for the force constants", "known_error": "In our test of r²SCAN near 300 K on 7 crystals with such strongly damped phonons, it was typically a factor of 1.4 from the measured value, and mostly too low. None of those was a metal or a magnet, or held hydrogen."}, "notes": ["The crystal is taken as perfectly ordered, and any mixing of its elements on one kind of site, as in a solid solution, would usually lower the conductivity, and greatly if their masses differ widely.", "The conductivity is a mean over directions, for the perfect lattice as it is at 0 K, whether or not that survives to this temperature.", "The force constants were fitted to the forces in 40 randomly displaced supercells, with Born charges found by perturbation theory with PBEsol+U, on the crystal as relaxed in that, with a U of 3.9 eV on Mn.", "The forces are those of the antiferromagnetic state that was calculated, at 0 K. Heat that the spins carry is left out, and so is their scattering of phonons. That scattering would lower the lattice's part, above all where the spins are disordered. In our test at 300 K, MnF₂, MnO and MnTe, and NiO and Fe₂O₃ with a U, came out at 0.7 to 1.4 times their measured conductivities, but Cr₂O₃ at 3.4 times.", "The strongest bonds set the cubic forces' share, which says little of a loosely held atom.", "The carriers' medians are weighted by the heat that each mode carries, and that of the free path needn't be the product of the other two. These medians follow whichever modes still carry the heat, so more scattering can raise them.", "Branches are counted from the lowest at each wavevector.", "The phonons' mesh has 385 wavevectors, and a listed mode's share of the heat is that of all its equivalent wavevectors together. The modes nearest Γ also stand for the longer waves that the mesh misses, so their shares, and those of the lowest frequencies, depend on the mesh.", "Tunnelling between branches is in the conductivity, and is left out of the shares of the heat and of the medians.", "The heat capacity and the diffusivity too are the vibrations' alone.", "Wavevectors q are in the reciprocal axes of the conventional cell.", "The remaining notes are on the crystal's structure and ground state.", "In our tests on oxides, the gap in r²SCAN with a U missed measured ones by 0.5 eV on average, and was about as often too wide as too narrow.", "r²SCAN+U can choose the wrong magnetic order, or give one to a crystal that really has none."], "caution": "Some of these results are doubtful; see the notes after them.", "structure": {"cell": {"a": 5.757, "b": 11.357, "c": 3.884}, "sites": [["Ba", "4g", 0.2431, 0.1316, 0], ["Mn", "4h", 0.2288, 0.872, 0.5], ["O", "2b", 0, 0, 0.5], ["O", "4g", 0.2373, 0.3887, 0], ["O", "4h", 0.0193, 0.2642, 0.5]], "relaxed_in": "r²SCAN+U (U = 1.7 eV on Mn)", "starting_structure": "a guess, made by putting other elements into another crystal's structure, and relaxing or resizing it with learned potentials"}, "values": {"conductivity_W_per_m_K": 3.2, "conductivity_by_axis_W_per_m_K": {"a": 2.9, "b": 2.8, "c": 3.9}, "isotopically_pure_conductivity_W_per_m_K": 3.2, "conductivity_in_100_nm_grains_W_per_m_K": 2.5, "conductivity_by_axis_within_one_100_nm_grain_W_per_m_K": {"a": 2.3, "b": 2.1, "c": 3.2}, "frequency_below_which_heat_is_carried_in_100_nm_grains_cm-1": {"50%": 74, "90%": 264}, "percent_of_heat_by_the_lowest_three_branches_in_100_nm_grains": 56, "lattice_thermal_diffusivity_mm2_per_s": 1.1, "isochoric_heat_capacity_MJ_per_m3_K": 2.79, "heat_carriers": {"median_free_path_nm": 20, "median_speed_km_per_s": 3.1, "median_lifetime_ps": 5.8, "percent_of_heat_capacity_that_carries_half_the_heat": 0.65}, "frequency_below_which_heat_is_carried_cm-1": {"50%": 63, "90%": 242}, "percent_of_heat_by_frequency_cm-1": {"0 to 50": 34, "50 to 100": 40, "100 to 150": 7, "150 to 200": 5, "200 to 250": 5, "250 to 300": 3, "300 to 350": 1, "over 350": 4}, "percent_of_heat_by_branch": {"1": 20, "2": 23, "3": 21, "4": 4, "5": 6, "6": 1, "7 to 54": 24}, "modes_that_carry_the_most_heat": [{"branch": 3, "at": "q = (1/7, 0, 0)", "equivalent_wavevectors": 2, "frequency_cm-1": 46, "speed_km_per_s": 5.4, "lifetime_ps": 17, "percent_of_heat": 3.3}, {"branch": 3, "at": "q = (0, 1/5, 0)", "equivalent_wavevectors": 2, "frequency_cm-1": 34, "speed_km_per_s": 5.6, "lifetime_ps": 22, "percent_of_heat": 2.9}, {"branch": 3, "at": "q = (1/7, 1/5, 0)", "equivalent_wavevectors": 4, "frequency_cm-1": 57, "speed_km_per_s": 5.3, "lifetime_ps": 9.8, "percent_of_heat": 2.9}, {"branch": 3, "at": "q = (0, 1/5, 1/11)", "equivalent_wavevectors": 4, "frequency_cm-1": 59, "speed_km_per_s": 5.6, "lifetime_ps": 9.0, "percent_of_heat": 2.8}, {"branch": 2, "at": "q = (0, 1/5, 0)", "equivalent_wavevectors": 2, "frequency_cm-1": 22, "speed_km_per_s": 3.6, "lifetime_ps": 47, "percent_of_heat": 2.5}, {"branch": 1, "at": "q = (0, 0, 1/11)", "equivalent_wavevectors": 2, "frequency_cm-1": 28, "speed_km_per_s": 3.5, "lifetime_ps": 29, "percent_of_heat": 2.2}, {"branch": 3, "at": "q = (1/7, 0, 1/11)", "equivalent_wavevectors": 4, "frequency_cm-1": 67, "speed_km_per_s": 5.4, "lifetime_ps": 7.2, "percent_of_heat": 2.2}, {"branch": 3, "at": "q = (0, 0, 1/11)", "equivalent_wavevectors": 2, "frequency_cm-1": 47, "speed_km_per_s": 5.8, "lifetime_ps": 10, "percent_of_heat": 2.1}], "heat_capacity_weighted_anharmonic_linewidth_percent_of_frequency": 4.1, "cubic_forces_at_classical_thermal_displacements_percent_of_harmonic": 22, "four_phonon_percent_of_heat_carrying_phonons_scattering": 7, "tunnelling_percent_of_conductivity": 14}, "ground_state": {"method": "r²SCAN+U", "program": "dft", "energy_above_hull_meV_per_atom": 22, "magnetic_order": "antiferromagnetic"}, "notes_on_the_results": {"notes": ["The conductivity would be 7% higher without four-phonon scattering, and unchanged in the relaxation-time approximation.", "Our own correction for the longest sound waves, which phono3py's mesh samples poorly, gives 13% of the conductivity.", "The grains' walls are taken to scatter every phonon. The conductivity in grains includes 0.45 W/(m K) of tunnelling, which was calculated again with the walls' scattering added to the modes' widths. The values by axis within one grain include tunnelling.", "Tunnelling isn't calculated again for the mean values without four-phonon scattering and with one isotope of each element, but is held at 0.45 W/(m K).", "By the fitted force constants, the lowest optical mode at Γ is 74 cm⁻¹, moving the atoms mostly along a, with 75% of its kinetic energy on Ba and 16% on Mn; and the lowest mode of the waves that double the cell, at q = (0, 1/2, 0), is 47 cm⁻¹, moving the atoms mostly along a, with 65% of its kinetic energy on Ba, 21% on Mn and 14% on O. A mode can be low because its atoms are heavy, so these shares needn't show which atom is held most loosely.", "At 600 K its phonons are strongly damped. Heat then also shifts their frequencies, which is left out, and can change the value by a third or more.", "A separate calculation of its harmonic spectrum, by frozen waves, found no imaginary mode at its own wavevectors.", "The remaining notes are on the crystal's structure and ground state.", "The crystal lies 22 meV per atom above another structure of this formula, one from our own calculations in space group Ama2.", "In rougher runs, whose k-points may differ, another magnetic order lies only 1.4 meV per Mn below the one that is given, and has a gap in r²SCAN+U that is about 1.0 eV narrower."]}, "run_times": {"this_property": ["Drawing of randomly displaced supercells: 2 s on 4 vCPUs (AMD EPYC).", "r²SCAN+U single point, 44 runs (spin-polarised): from 58 s (108 atoms, 6 k-points) to 6.7 min (180 atoms, 12 k-points) on 16 vCPUs (AMD EPYC), summing to 92 min.", "PBEsol+U single point, 2 runs (36 atoms, 16 k-points, spin-polarised): 20 to 21 s each on 4 vCPUs (AMD EPYC).", "PBEsol+U single point (36 atoms, 80 k-points, spin-polarised): 19 s on 16 vCPUs (AMD EPYC).", "PBEsol+U search for the lowest filling of the orbitals (36 atoms, 8 k-points, spin-polarised, light settings): 16 s on 4 vCPUs (AMD EPYC).", "PBEsol+U relaxation (36 atoms, 16 k-points, spin-polarised, 6 steps): 16 s on 16 vCPUs (AMD EPYC).", "PBEsol+U single point with band energies, 2 runs (36 atoms, 80 k-points, spin-polarised): 23 s (bands at 17 k-points) and 46 s (bands at 59 k-points) on 16 vCPUs (AMD EPYC).", "PBEsol+U DFPT permittivity and Born charges with their ground state (36 atoms, 36 k-points, further k-points of its own for the field's response, spin-polarised): 2.7 min on 16 vCPUs (AMD EPYC).", "phono3py and FourPhonon, phonon Boltzmann transport with three-phonon scattering and randomly sampled four-phonon processes, after a fit of force constants to given forces (18 atoms, 385 three-phonon q-points): 4.0 min on 16 vCPUs (AMD EPYC).", "Together these used 27 vCPU-hours."]}}